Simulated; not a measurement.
{"formula": "MnF4", "space_group": "P4_2/mnm", "property": "magnetic ordering temperature, exchange couplings and magnons", "method": {"name": "r²SCAN+U+rVV10 (U = 1.7 eV on Mn) fit to collinear orders' energies, with a classical Monte Carlo", "program": "The DFT code and UppASD 6.0.2", "known_error": "On oxides and fluorides with a U it was mostly too low, and came within a quarter of the measured ordering temperature for 7 of 9 in our first test but only 1 of 11 in a second, where it gave 0.1 to 2 times the measured one, and it was far too high for a ferromagnetic iodide."}, "notes": ["The couplings are from the energies of collinear orders, with the relaxed crystal held. 14 runs were made, in cells of up to 40 atoms. The k-meshes have 24 to 54 points.", "The magnons are from linear spin-wave theory without anisotropy.", "The Curie–Weiss temperature is much rougher than an ordering temperature, and can have the wrong sign where couplings compete.", "A coupling's neighbours are the number of such pairs that an atom of its first site has, on average.", "With the same couplings, quantum spins S would have mean-field and Curie–Weiss temperatures (S + 1)/S times as large as these classical ones.", "With a U the couplings and magnons may still be too strong. Classical spins order too low, which can hide that in the temperature.", "The remaining notes are on the crystal's structure and ground state.", "In our tests on five chlorides and bromides, the gap in r²SCAN with a U was up to 1.5 eV too narrow. We have tested no fluoride, whose gap may be several eV too narrow.", "r²SCAN+U+rVV10 can choose the wrong magnetic order, or give one to a crystal that really has none."], "caution": "Some of these results are doubtful; see the notes after them.", "values": {"neel_temperature_K": null, "mean_field_temperature_K": 21, "curie_weiss_temperature_K": -20, "model_keeps_the_order": true, "magnon_bandwidth_meV": 3.5, "fastest_magnon_speed_km_per_s": 1.3, "slowest_magnon_speed_km_per_s": 0.09, "mean_spins_with_what_they_induce_μB": {"Mn": 3.0}, "chief_couplings": [{"pair": "Mn–Mn", "distance_Å": 3.01, "neighbours": 1, "spins": "opposed", "J_meV": -3.02}, {"pair": "Mn–Mn", "distance_Å": 3.7, "neighbours": 2, "spins": "opposed", "J_meV": -1.26}, {"pair": "Mn–Mn", "distance_Å": 4.75, "neighbours": 8, "spins": "half opposed", "J_meV": 0.06}, {"pair": "Mn–Mn", "distance_Å": 4.77, "neighbours": 2, "spins": "parallel", "J_meV": -0.06}, {"pair": "Mn–Mn", "distance_Å": 6.18, "neighbours": 2, "spins": "parallel", "J_meV": 0.01}, {"pair": "Mn–Mn", "distance_Å": 7.21, "neighbours": 4, "spins": "opposed", "J_meV": 0.0}]}, "measured": ["Measured on MnF4 (amorphous): Curie-Weiss temperature -10 K (90 to 295 K, magnetic susceptibility)."], "structure": {"cell": {"a": 7.931, "c": 3.704}, "sites": [["Mn", "4f", 0.1343, 0.1343, 0], ["F", "4g", 0.1058, 0.8942, 0], ["F", "4g", 0.3757, 0.6243, 0], ["F", "8i", 0.122, 0.349, 0]], "relaxed_in": "r²SCAN+U+rVV10 (U = 1.7 eV on Mn)", "starting_structure": "a guess, made by putting other elements into another crystal's structure, and relaxing or resizing it with learned potentials"}, "ground_state": {"method": "r²SCAN+U+rVV10", "program": "dft", "energy_above_hull_meV_per_atom": 36, "magnetic_order": "antiferromagnetic"}, "notes_on_the_results": {"notes": ["They are fitted to E = −Σ J e·e over pairs of unit vectors, so a positive J favours parallel spins. There are 6 couplings, out to 7.2 Å, which take in those of longer bonds. The fit has no separate term for one bond within that reach, at 7.07 Å, so its coupling is either missing or taken in by others. The fit misses the energies by 0.00 meV per spin, where those energies span 5.7 meV per spin.", "All of one atom's couplings add up to: Mn +5.42 meV. In such a sum each counts as positive where it favours this order. In the model, parallel spins lie 5.3 meV per spin above this order, with the structure held.", "In the model this order is stable against every small turn, so no spiral, canting or other order lies lower.", "In a classical Monte Carlo (UppASD) it orders at 1.3 K, against 21 K in mean field. Its couplings of over a twentieth of the strongest join the spins only into chains. The Monte Carlo's figure then rests on what little holds the order together, and on the shape of the sample that was simulated, so it isn't given as a value. Whether and where the real crystal orders would also depend on quantum fluctuations and on the anisotropy, which is left out.", "The remaining notes are on the crystal's structure and ground state.", "The crystal lies 36 meV per atom above another structure of this formula, one from the Materials Project in space group I4_1/a.", "In rougher runs, whose k-points may differ, another magnetic order lies only 2.3 meV per Mn above the one that is given, and has a gap in r²SCAN+U+rVV10 that is about 0.8 eV narrower."]}, "run_times": {"this_property": ["r²SCAN+U+rVV10 single point, 11 runs (40 atoms, spin-polarised): from 11 s to 19 s (both of those: 3×3×3 k-mesh) on 16 vCPUs (Intel Xeon), summing to 2.9 min.", "r²SCAN+U+rVV10 single point, 3 runs (20 atoms, 54 k-points, spin-polarised): 21 to 56 s each on 4 vCPUs (Intel Xeon), summing to 1.9 min.", "UppASD, classical Heisenberg Monte Carlo temperature scan with the model's ground state and spin waves (8 spins and 76 couplings per cell, supercells of some thousands of spins): 26 s on 16 vCPUs (AMD EPYC).", "Together these used 62 vCPU-minutes."]}}